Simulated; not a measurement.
{"formula": "HfFe4B", "space_group": "P6/mmm", "property": "optical response and colour of a metal", "method": {"name": "r²SCAN", "program": "dft", "known_error": "In our tests on 21 metals, its reflectance near 633 nm missed the measured one by 4 percentage points in the median, but by 19 to 28 in copper, TiN and AuAl₂, and in an earlier test by 38 in VN."}, "notes": ["The spectrum is that of independent particles, without local fields or spin–orbit coupling. The free electrons' damping isn't calculated, but taken as 0.1 eV. The transitions between bands are smeared by 0.1 eV, and their lifetimes, which would smooth peaks and dips, are left out.", "A reflectance is a flat surface's at normal incidence, and the colour is that of its mirror reflection in daylight. They and ε are means over polarisations. The film is free-standing and has that mean ε, and the sunlight is AM1.5G. The sphere is far smaller than the wavelength, and a value for a range is a mean over photon energy.", "These are the figures of the magnetic order that is given, and can change much with that order. The plasma energy and colour can be far off if the moments are false.", "The lowest plasmon is taken as the first energy at which ε₁ rises through zero with an ε₂ under 2, or under 5 if that zero is sharp. The strongest peak of energy loss can lie far higher. Over 8 eV ε₁ often grazes zero, so the plasmon can be many eV wide, and another zero could have counted. Its energy hasn't been tested against measurement.", "The remaining notes are on the crystal's structure and ground state.", "r²SCAN puts the magnetic metals Cr, Fe and Co too low in energy beside many of their compounds, so one that has been made can seem unstable, most of all where that element is among its competing phases.", "r²SCAN can give a metal moments that are too large, or that the real one lacks, and can choose the wrong order."], "caution": "The crystal's structure or ground state is in some doubt; see the notes after the results.", "values": {"unscreened_plasma_energy_of_free_electrons_eV": 3.81, "least_unscreened_plasma_energy_over_polarisations_eV": 3.49, "polarisation_of_plasmon_and_onset": "along c", "lowest_plasmon_eV": 17.55, "interband_onset_eV": null, "reflectance_percent": {"450 nm": 52, "550 nm": 58, "633 nm": 58, "650 nm": 58}, "permittivity_at_633_nm": {"ε1": -0.49, "ε2": 26}, "interband_ε2": {"0.5 eV": 68, "0.75 eV": 62, "1 eV": 44, "1.25 eV": 36, "1.5 eV": 29, "2 eV": 25, "3 eV": 16, "5 eV": 8.8}, "plasmonic_quality_−ε1/ε2_at_633_nm": 0.02, "colour_CIELAB": {"L*": 81, "a*": -1, "b*": 5, "C*": 5}, "sunlight_absorbed_by_an_opaque_piece_percent": 39, "daylight_through_a_10_nm_film_percent": 20, "width_of_hyperbolic_range_eV": 0.0, "absorption_of_a_small_sphere_in_water_um2_per_um3": {"400 to 700 nm": 14, "700 to 1350 nm": 4.4}, "mean_interband_ε2_from_800_to_2500_nm": 46}, "structure": {"cell": {"a": 4.892, "c": 7.007}, "sites": [["Hf", "1a", 0, 0, 0], ["Hf", "1b", 0, 0, 0.5], ["Fe", "2c", "1/3", "2/3", 0], ["Fe", "6i", 0.5, 0, 0.2839], ["B", "2d", "1/3", "2/3", 0.5]], "relaxed_in": "r²SCAN", "starting_structure": "a calculated one from the Alexandria database"}, "ground_state": {"method": "r²SCAN", "program": "dft", "energy_above_hull_meV_per_atom": 155, "magnetic_order": "ferromagnetic", "kind_of_order_is_decided_in_this_method": false}, "notes_on_the_results": {"notes": ["The free electrons' plasma energy is 3.81 eV (3.5 across c and 4.4 along c). The plasmon is given for light polarised along c, where the crystal conducts best. That polarisation's ε₁ first rises through zero at 2.88 eV, but with an ε₂ of 13 that is too damped to count as a plasmon. The lowest zero that is sharp, or has little loss, is the plasmon at 17.55 eV.", "For light polarised along c, the ε₂ of the transitions between bands is already over 1 at 0.3 eV, the lowest energy that is looked at, so no onset is given. A clear window, in which it stays under 1 just above the plasmon, is looked for only where the plasmon lies under 5 eV.", "At 633 nm, by axis, ε is 0.93 + 26i across c and −3.3 + 24i along c.", "The absorption of a small sphere of it in water has no strong, clear peak between 0.5 and 5 eV, but rises to 60 μm² per μm³ by 5 eV. The sphere's plasmon needs ε₁ near −3.5 and a small ε₂.", "From 0.46 eV to 0.94 eV, ε₁ is negative for one polarisation and positive for another, and that is the widest of several such stretches. But to count as hyperbolic it has to be larger in size than ε₂ in both, and no such range is 0.05 eV wide. Within that stretch it comes nearest at 0.57 eV, where ε is 8.9 + 67i across c and −42 + 87i along c.", "The remaining notes are on the crystal's structure and ground state.", "The magnetic order is undecided, since the lowest states are too close to rank with confidence."]}, "run_times": {"this_property": ["r²SCAN single point with independent-particle optics (12 atoms, 800 k-points, 200 bands, k·p interpolation between the k-points, spin-polarised): 82 s on 16 vCPUs (AMD EPYC)."]}}